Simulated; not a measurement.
{"formula": "CuMg2InS4", "space_group": "I-42m", "property": "surface energy and band edges", "of": {"face": "(0 0 1)", "terminations": ["half a plane of CuIn, with 2 S at 1.37 Å beneath it as cut", "half a plane of CuIn, with 2 S at 1.36 Å beneath it as cut"]}, "method": {"name": "r²SCAN on a slab, with HSE06 for the band edges that are marked so", "program": "dft", "known_error": "In our tests on ten faces, ionisation energies were on average 0.4 eV off in HSE06 and 0.8 in r²SCAN, and up to 1.1 and 1.7 too low (MgO), and seven faces' affinities 0.3 and 0.4 eV off on average, and up to 0.9 and 1.2; the surface energy is untested."}, "notes": ["Those differ slightly, which adds to the error of any difference between the runs, and can by itself fail a check.", "The band edges are the crystal's own, and leave out the face's states in the gap, which either side may hold.", "The cut leaves half of one plane on each side, and a face that ends in a whole plane can have very different values.", "The cut breaks 6.4 Cu–S (2.33 Å) and 6.4 In–S (2.48 Å) bonds per nm², for the two new faces together.", "The slab's two sides differ, so its energy and stress are their means, and any pair of numbers is in the order of the terminations.", "The slab is bare and stoichiometric. A learned potential (PET-OMat) chose its cut and starting positions, from which r²SCAN relaxed it, with its middle held. A reconstruction may have been missed.", "The remaining notes are on the crystal's structure and ground state.", "r²SCAN puts Cu's and Ag's filled d levels too high, so such a compound's gap is typically 0.6 to 1.1 eV too narrow, and can close."], "caution": "Some of these results are doubtful; see the notes after them.", "structure": {"cell": {"a": 5.609, "c": 11.159}, "sites": [["Cu", "2a", 0, 0, 0], ["Mg", "4d", 0, 0.5, 0.25], ["In", "2b", 0, 0, 0.5], ["S", "8i", 0.2385, 0.2385, 0.1223]], "relaxed_in": "r²SCAN", "starting_structure": "a calculated one, made by putting other elements into a structure from the Materials Project or the Crystallography Open Database and relaxing it with the learned potential PET-OMat", "slab": {"atoms": 64, "thickness_A": 22.3, "surface_cell": {"a": 7.93, "b": 7.93, "gamma": 90.0}}}, "values": {"mean_surface_energy_J_per_m2": 0.88, "ionisation_energy_eV": [4.79, 5.83], "electron_affinity_eV": [3.26, 4.31], "ionisation_energy_hse06_eV": [5.44, 6.53], "electron_affinity_hse06_eV": [3.04, 4.12], "empty_surface_states_below_conduction_bottom_eV": 0.38, "mean_tensile_surface_stress_averaged_over_directions_N_per_m": -0.1, "outer_atoms_move_out_from_slab_middle_A": [{"In": 0.69, "Cu": -1.2}, {"Cu": -1.26, "In": -1.48}]}, "ground_state": {"method": "r²SCAN", "program": "dft", "energy_above_hull_meV_per_atom": 28, "magnetic_order": "none"}, "notes_on_the_results": {"notes": ["Relaxing forms new S–S bonds of 2.12 Å.", "It moves In atoms by up to 1.5 Å, so the values are of a face that has rearranged, and may no longer end as it was cut."]}, "run_times": {"this_property": ["The learned potential PET-OMat, first guess at the structure, which DFT may not use (8 atoms): 10 s on 4 vCPUs (AMD EPYC).", "The learned potential PET-OMat, screening and relaxations of candidate slabs, 3 runs (at most 128 atoms): from 59 s (1 face) to 8.1 min (13 faces) on 16 vCPUs (AMD EPYC), summing to 11 min.", "r²SCAN single point, 9 runs: from 19 s (40 atoms, 9 k-points, cell with vacuum) to 2.5 min (64 atoms, 49 k-points, cell with vacuum) on 16 vCPUs (AMD EPYC), summing to 7.5 min.", "r²SCAN single point, 9 runs: from 9 s (8 atoms, 63 k-points) to 77 s (8 atoms, 1,200 k-points) on 4 vCPUs (AMD EPYC), summing to 4.7 min.", "r²SCAN relaxation in a fixed cell, 5 runs (cell with vacuum): from 19 s (24 atoms, 9 k-points, 5 steps) to 51 s (64 atoms, 6 k-points, 5 steps) on 16 vCPUs (AMD EPYC), summing to 2.7 min.", "r²SCAN single point with band energies, 2 runs (cell with vacuum): 42 s (40 atoms, 9 k-points, bands at 13 k-points) and 2.2 min (64 atoms, 8 k-points, bands at 18 k-points) on 16 vCPUs (AMD EPYC).", "r²SCAN single point with band energies (8 atoms, 75 k-points, bands at 1 k-point): 7 s on 4 vCPUs (AMD EPYC).", "HSE06 single point (8 atoms, 75 k-points): 13 s on 16 vCPUs (Intel Xeon Platinum 8175M).", "HSE06 single point, 3 runs (cell with vacuum): from 3.5 min (24 atoms, 4 k-points) to 17 min (48 atoms, 4 k-points) on 16 vCPUs (AMD EPYC), summing to 31 min.", "r²SCAN relaxation in a fixed cell, 2 runs (9 k-points, cell with vacuum): 3.2 min (48 atoms, 5 steps) and 9.9 min (64 atoms, 8 steps) on 16 vCPUs (AMD EPYC).", "r²SCAN single point, 2 runs (9 k-points, cell with vacuum): 44 s (48 atoms) and 2.4 min (64 atoms) on 16 vCPUs (AMD EPYC).", "r²SCAN single point (48 atoms, 4 k-points, cell with vacuum): 97 s on 4 vCPUs (AMD EPYC).", "r²SCAN single point with band energies (64 atoms, 9 k-points, bands at 16 k-points, cell with vacuum): 5.2 min on 16 vCPUs (AMD EPYC).", "Together these used 21 vCPU-hours.", "These runs were for 5 cuts of its faces together."]}}